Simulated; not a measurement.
{"material": "amorphous SiO₂/largely crystalline HfO₂ with an oxide layer of 75% Ga and 25% Ti", "family": "dipole layers between amorphous silica and largely crystalline hafnia", "design": {"dopant": "Ga", "codopant": "Ti", "share": 25}, "added_cations_1e14_per_cm2": {"Ga": 5.44, "Ti": 1.81}, "method": "Learned potentials made this structure. NEP89 quenched the two films, and PET-MAD relaxed them, and then, with every mass set to 25 u, melted the middle of the stack at 5000 K, held it at 3200 K for 4.5 ps, cooled it to 1400 K in 9 ps and then to 100 K, and relaxed it. r²SCAN at 500 eV (PAW, Γ point, dipole correction) then relaxed it for up to 12 steps, towards 0.12 eV/Å. Atoms tagged 0 stayed where the potentials put them, and those tagged 2 moved as one body. The undoped stacks' and crystalline oxides' values were calculated beforehand in the DFT code, with the same PAW files. A threshold shift is the vacuum step of a blank, which is the same stack with a layer of HfO₂, less this stack's.", "check_against_measurements": "This method missed its check: for six elements, differences between mean shifts were 0.32 V off, where 0.25 was allowed and predicting no change gives 0.44. That supports a large change's direction, and not its size. The other quantities are unchecked. No measured shift was compared for Ga. Measured with Ti alone, in other stacks: about +0.25 V for 1 nm of its oxide (Maeng et al., Applied Physics Letters 96, 082905, 2010).", "limits": "There is no silicon channel, gate metal or fixed charge, and the layer was put at the interface by hand. The potentials have no explicit long-range electrostatics. PET-MAD's energies favour large dipoles more than r²SCAN's do, so it probably exaggerates differences between layers. The slab's free faces can set its gap. The melt's height is fixed by an assumed volume for each oxide, which the added thickness mostly repeats.", "note": "This is one small glass. Its step scatters from glass to glass by 0.6 to 1.2 V, depending on the layer, so only the mean of many is a prediction. A state's shares are as the DFT code divides it among the atoms, and another division would give other shares.", "zero_of_the_shifts": "The blank only adds HfO₂ to HfO₂, which should shift nothing, yet its vacuum step lies 0.26 ± 0.05 V from that of the stack with no layer, for an unknown cause. So the zero of these shifts is unsure by about that much, and those from the blank were mostly more negative than the measured ones.", "threshold_shift_of_all_cells_V": {"mean": 0.077, "standard_error": 0.066, "cells": 128, "mean_from_the_stack_with_no_layer": 0.342}, "r2SCAN": {"vacuum_step_hafnia_less_silica_eV": -0.569, "slab_gap_eV": 2.765, "highest_filled_state_shares": {"O": 0.96, "Si": 0.0, "Hf": 0.04, "Ga": 0.0, "Ti": 0.0}, "lowest_empty_state_shares": {"O": 0.21, "Si": 0.01, "Hf": 0.03, "Ga": 0.01, "Ti": 0.74}, "threshold_shift_V": -0.534, "largest_force_left_eV_per_angstrom": 0.073, "dopants": {"Ga": {"effective_coordination_number": 3.64, "oxygen_bond_angstrom": 1.831, "share_of_its_oxygens_on_Si": 0.53, "share_of_its_oxygens_on_Hf": 0.42}, "Ti": {"effective_coordination_number": 3.69, "oxygen_bond_angstrom": 1.824, "share_of_its_oxygens_on_Si": 0.5, "share_of_its_oxygens_on_Hf": 0.5}}, "Si_O_Si_bridges": 40, "oxygens_on_one_Si": 16, "O_O_bonds": 0}, "structure_from_the_learned_potentials": {"cell_angstrom": [10.5, 10.5, 29.0], "elements": "O Si O Si O O Si Si O Si O Si O O O O Si O O O O Si Si O O O Si O O O O O Si O O O O Si O O O O Si O O Si Si Si O O O Si O O Si O O O O O O Si Si O O O O O Si Si Si Si O O O O O Hf O Hf O Hf O O O O Hf O O O Hf O O O Hf Hf O O O O O Hf O O O Hf O O O O O Hf Hf Hf Hf Hf Hf O O Hf O O O O Hf Hf O Hf O O Hf O Hf O O O O Hf Hf Hf O O O O O O O O Ga Ga Ga Ti Ti O O Ga O O O O Ga O O O Ga", "tags": "110001111000001110101000011001101010100010010100000011001001111111111100121211121111221212211211111221221222122112122122212212122222111122121211111111111111111111111", "positions_angstrom": [[5.979, 0.877, 16.08], [6.832, 2.445, 11.407], [5.775, 4.204, 5.744], [0.482, 7.724, 6.387], [7.397, 4.171, 7.754], [2.609, 3.405, 10.064], [5.602, 10.322, 10.995], [5.07, 6.422, 10.117], [6.399, 3.679, 12.334], [7.151, 4.893, 6.307], [1.87, 5.605, 8.622], [2.647, 4.184, 8.633], [4.549, 8.046, 6.645], [10.038, 4.964, 7.618], [8.308, 2.002, 11.868], [5.763, 1.245, 11.744], [7.03, 7.812, 11.696], [0.224, 9.252, 5.842], [7.84, 8.038, 10.295], [6.677, 8.81, 7.758], [6.88, 2.741, 9.829], [1.114, 0.074, 6.295], [10.056, 5.0, 5.987], [2.691, 8.866, 8.548], [0.391, 0.531, 7.663], [1.842, 5.27, 11.682], [3.116, 4.299, 11.312], [0.072, 7.45, 7.962], [1.223, 1.496, 5.514], [10.258, 5.906, 10.182], [2.579, 10.342, 16.988], [8.544, 4.627, 5.483], [3.119, 8.902, 10.101], [0.797, 4.043, 5.507], [3.386, 0.29, 14.49], [3.434, 2.932, 5.798], [6.67, 10.287, 9.785], [5.918, 7.465, 7.276], [4.088, 4.281, 7.897], [10.306, 6.548, 5.505], [4.258, 3.813, 15.169], [8.363, 1.619, 7.848], [0.286, 5.98, 8.643], [0.088, 1.383, 12.656], [2.669, 10.062, 6.348], [10.333, 4.759, 14.382], [9.507, 0.617, 8.471], [7.537, 9.067, 9.103], [5.611, 6.534, 8.568], [2.092, 7.518, 6.335], [8.942, 9.605, 8.575], [4.738, 3.371, 6.701], [10.396, 3.462, 11.059], [9.908, 1.131, 9.972], [7.131, 2.637, 8.238], [1.788, 3.089, 7.76], [10.05, 5.324, 12.864], [5.706, 2.26, 7.471], [6.842, 6.506, 6.339], [3.566, 3.51, 12.616], [4.071, 10.173, 10.5], [9.838, 1.968, 11.336], [5.518, 4.462, 16.096], [6.174, 6.509, 11.305], [4.298, 5.088, 10.528], [4.052, 7.627, 10.365], [7.962, 7.558, 12.974], [1.826, 8.842, 11.068], [2.24, 0.568, 15.604], [0.258, 4.983, 11.425], [1.808, 2.898, 6.123], [3.081, 8.616, 6.983], [2.013, 7.845, 19.591], [2.022, 9.045, 23.513], [4.946, 9.308, 17.743], [5.522, 9.043, 23.509], [0.448, 7.721, 17.54], [0.276, 8.887, 19.327], [0.145, 10.39, 17.992], [3.773, 2.645, 23.075], [3.925, 1.87, 18.403], [3.725, 3.809, 19.108], [8.969, 10.156, 19.899], [6.64, 3.719, 15.126], [3.775, 4.115, 21.684], [7.274, 4.114, 21.694], [7.374, 10.045, 15.713], [2.031, 6.602, 23.458], [10.359, 2.386, 18.395], [0.272, 4.118, 21.697], [7.271, 2.641, 23.08], [1.376, 4.728, 14.759], [5.568, 7.714, 19.954], [9.021, 6.601, 23.465], [3.977, 8.65, 19.47], [1.806, 1.172, 18.388], [2.006, 2.792, 19.62], [7.206, 2.078, 18.694], [2.094, 5.204, 19.79], [2.026, 3.794, 23.505], [7.276, 1.388, 21.494], [5.539, 0.747, 18.023], [3.78, 6.643, 21.499], [0.264, 1.392, 21.499], [8.924, 4.619, 19.884], [5.525, 5.232, 21.982], [0.27, 9.363, 21.7], [7.275, 6.641, 21.503], [8.565, 10.408, 14.106], [3.77, 9.363, 21.693], [9.02, 3.792, 23.513], [0.324, 4.017, 19.446], [9.104, 6.678, 17.369], [3.773, 7.894, 23.086], [1.947, 6.451, 18.126], [0.272, 7.896, 23.093], [9.022, 5.233, 21.989], [5.49, 3.889, 17.6], [5.523, 1.349, 23.445], [7.272, 7.893, 23.089], [3.771, 1.388, 21.494], [8.691, 1.45, 16.211], [7.274, 9.36, 21.695], [5.523, 6.599, 23.459], [8.95, 0.948, 18.314], [0.27, 2.645, 23.083], [5.444, 4.66, 19.896], [5.523, 10.477, 21.976], [0.274, 6.644, 21.508], [9.02, 9.044, 23.517], [2.02, 10.48, 21.982], [5.519, 3.791, 23.506], [7.241, 8.61, 19.479], [2.054, 10.314, 19.81], [8.125, 4.592, 17.298], [9.096, 7.663, 19.237], [2.02, 1.353, 23.45], [9.02, 10.481, 21.983], [7.151, 4.034, 19.063], [2.025, 5.234, 21.983], [3.814, 7.163, 17.881], [9.018, 1.35, 23.456], [2.842, 4.603, 17.422], [5.604, 10.278, 19.867], [7.1, 7.262, 17.831], [8.689, 8.234, 15.844], [6.052, 9.107, 12.015], [3.363, 7.993, 13.641], [1.866, 8.338, 12.768], [2.507, 3.814, 15.797], [5.117, 3.541, 13.54], [9.86, 1.12, 14.326], [9.26, 7.562, 14.235], [9.608, 3.306, 14.671], [0.752, 0.219, 14.999], [4.297, 9.228, 14.498], [0.315, 8.101, 13.612], [7.527, 9.989, 17.777], [0.17, 5.287, 17.914], [2.011, 2.108, 16.178], [5.443, 7.532, 16.947], [9.533, 5.92, 15.245], [5.824, 8.723, 15.296], [5.484, 6.029, 15.887], [8.224, 3.281, 15.964]]}, "structure_after_r2SCAN": {"cell_angstrom": [10.5, 10.5, 29.0], "elements": "O Si O Si O O Si Si O Si O Si O O O O Si O O O O Si Si O O O Si O O O O O Si O O O O Si O O O O Si O O Si Si Si O O O Si O O Si O O O O O O Si Si O O O O O Si Si Si Si O O O O O Hf O Hf O Hf O O O O Hf O O O Hf O O O Hf Hf O O O O O Hf O O O Hf O O O O O Hf Hf Hf Hf Hf Hf O O Hf O O O O Hf Hf O Hf O O Hf O Hf O O O O Hf Hf Hf O O O O O O O O Ga Ga Ga Ti Ti O O Ga O O O O Ga O O O Ga", "tags": "110001111000001110101000011001101010100010010100000011001001111111111100121211121111221212211211111221221222122112122122212212122222111122121211111111111111111111111", "positions_angstrom": [[6.08, 0.869, 15.911], [6.88, 2.455, 11.398], [5.775, 4.204, 5.744], [0.482, 7.724, 6.387], [7.397, 4.171, 7.754], [2.622, 3.379, 10.044], [5.628, 10.341, 10.991], [5.057, 6.435, 10.112], [6.425, 3.72, 12.257], [7.151, 4.893, 6.307], [1.87, 5.605, 8.622], [2.647, 4.184, 8.633], [4.549, 8.046, 6.645], [10.038, 4.964, 7.618], [8.358, 2.038, 11.868], [5.829, 1.246, 11.764], [7.011, 7.802, 11.693], [0.224, 9.252, 5.842], [7.817, 8.033, 10.29], [6.677, 8.81, 7.758], [6.897, 2.727, 9.819], [1.114, 0.074, 6.295], [10.056, 5.0, 5.987], [2.691, 8.866, 8.548], [0.391, 0.531, 7.663], [1.846, 5.244, 11.648], [3.121, 4.28, 11.288], [0.072, 7.45, 7.962], [1.223, 1.496, 5.514], [10.251, 5.939, 10.17], [2.72, 10.389, 16.813], [8.544, 4.627, 5.483], [3.141, 8.944, 10.095], [0.797, 4.043, 5.507], [3.526, 0.376, 14.328], [3.434, 2.932, 5.798], [6.697, 10.301, 9.783], [5.918, 7.465, 7.276], [4.088, 4.281, 7.897], [10.306, 6.548, 5.505], [4.343, 3.838, 15.082], [8.363, 1.619, 7.848], [0.286, 5.98, 8.643], [0.189, 1.445, 12.578], [2.669, 10.062, 6.348], [10.403, 4.769, 14.317], [9.507, 0.617, 8.471], [7.537, 9.067, 9.103], [5.611, 6.534, 8.568], [2.092, 7.518, 6.335], [8.942, 9.605, 8.575], [4.738, 3.371, 6.701], [10.401, 3.486, 10.942], [9.909, 1.12, 9.962], [7.131, 2.637, 8.238], [1.788, 3.089, 7.76], [10.046, 5.303, 12.807], [5.706, 2.26, 7.471], [6.842, 6.506, 6.339], [3.604, 3.483, 12.568], [4.11, 10.213, 10.459], [9.876, 1.999, 11.298], [5.624, 4.478, 15.98], [6.149, 6.505, 11.308], [4.266, 5.106, 10.49], [4.062, 7.658, 10.362], [7.959, 7.551, 12.948], [1.871, 8.92, 11.083], [2.364, 0.615, 15.437], [0.263, 4.986, 11.381], [1.808, 2.898, 6.123], [3.081, 8.616, 6.983], [2.107, 7.86, 19.44], [2.124, 9.077, 23.346], [5.048, 9.314, 17.582], [5.624, 9.075, 23.342], [0.535, 7.737, 17.394], [0.382, 8.908, 19.163], [0.253, 10.41, 17.824], [3.875, 2.678, 22.908], [4.031, 1.894, 18.245], [3.825, 3.822, 18.976], [9.077, 10.179, 19.737], [6.725, 3.696, 15.015], [3.877, 4.147, 21.518], [7.377, 4.146, 21.526], [7.49, 10.045, 15.577], [2.133, 6.634, 23.291], [10.443, 2.402, 18.262], [0.374, 4.15, 21.53], [7.374, 2.673, 22.913], [1.457, 4.788, 14.641], [5.665, 7.745, 19.816], [9.124, 6.633, 23.298], [4.072, 8.666, 19.33], [1.903, 1.194, 18.229], [2.105, 2.8, 19.459], [7.307, 2.09, 18.53], [2.196, 5.219, 19.633], [2.128, 3.826, 23.338], [7.378, 1.421, 21.327], [5.641, 0.762, 17.861], [3.883, 6.676, 21.332], [0.367, 1.424, 21.332], [9.027, 4.66, 19.716], [5.627, 5.265, 21.814], [0.372, 9.396, 21.533], [7.377, 6.674, 21.336], [8.706, 10.409, 13.981], [3.873, 9.396, 21.526], [9.122, 3.825, 23.346], [0.427, 4.03, 19.299], [9.2, 6.672, 17.281], [3.876, 7.927, 22.919], [2.046, 6.476, 17.978], [0.374, 7.929, 22.926], [9.124, 5.266, 21.822], [5.592, 3.898, 17.475], [5.626, 1.382, 23.278], [7.375, 7.926, 22.922], [3.873, 1.421, 21.327], [8.798, 1.438, 16.072], [7.377, 9.393, 21.528], [5.626, 6.632, 23.292], [9.053, 0.96, 18.174], [0.373, 2.678, 22.916], [5.544, 4.688, 19.747], [5.626, 10.509, 21.809], [0.377, 6.676, 21.341], [9.122, 9.077, 23.35], [2.123, 10.513, 21.815], [5.622, 3.824, 23.339], [7.338, 8.626, 19.343], [2.163, 10.33, 19.635], [8.213, 4.589, 17.17], [9.2, 7.688, 19.11], [2.123, 1.386, 23.283], [9.123, 10.513, 21.816], [7.246, 4.04, 18.941], [2.128, 5.266, 21.816], [3.914, 7.174, 17.737], [9.121, 1.383, 23.289], [2.942, 4.621, 17.29], [5.698, 10.301, 19.697], [7.195, 7.25, 17.717], [8.773, 8.242, 15.75], [6.04, 9.109, 12.003], [3.38, 8.062, 13.698], [1.919, 8.418, 12.784], [2.584, 3.855, 15.672], [5.165, 3.507, 13.47], [9.974, 1.13, 14.25], [9.307, 7.54, 14.164], [9.716, 3.306, 14.607], [0.89, 0.197, 14.836], [4.413, 9.3, 14.438], [0.347, 8.066, 13.522], [7.628, 10.002, 17.628], [0.282, 5.295, 17.768], [2.067, 2.146, 15.998], [5.549, 7.536, 16.818], [9.605, 5.922, 15.181], [5.954, 8.724, 15.148], [5.603, 6.039, 15.747], [8.304, 3.268, 15.86]]}, "run_times": ["melt and quench of 2 cells with the learned potential PET-MAD, 64 runs (165 atoms): 2,139 to 5,651 s each on 4 vCPUs (AMD EPYC, Intel Xeon).", "r²SCAN relaxation, 128 runs (165 atoms): 107 to 778 s each on 16 vCPUs (AMD EPYC, Intel Xeon).", "HSE06 single point, 4 runs (165 atoms): 545 to 797 s each on 16 vCPUs (AMD EPYC)."]}